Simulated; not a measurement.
{"formula": "Ba4InIrO8", "space_group": "Cmmm", "property": "relaxed structure and formation energy", "method": {"name": "r²SCAN", "program": "our DFT code", "known_error": "On oxides and halides in our tests, it missed measured formation enthalpies by 0.07 eV per atom and volumes by 1% on average. Its competing phases and elements may have used one too. Put on one zero, their energies agreed within 0.13 meV per atom in nine of ten, but about one magnetic run in fifty ended in another state."}, "notes": ["A learned potential took the relaxation's first steps, and DFT finished it. No distortion of lower symmetry was looked for, except any that an order of spins or orbitals brings, so the crystal may be unstable against one.", "The values with spin–orbit coupling rest on a further run, with no atom moved and the spins started along c. All the others leave it out. In our tests on six compounds, our DFT code and VASP differed by 0.01 eV per atom on average in the coupling's effect on the formation energy.", "The hull is built from a list of measured and predicted phases of these elements, in the same method. Most of those were relaxed by a learned potential and then loosely by DFT, which in a few left the potential's cell as it was.", "In our tests the cohesive energies of 22 transition metals missed by 0.4 eV per atom on average, and a compound carries its elements' errors in proportion.", "A label such as Ba1 counts that element's sites, in the structure's order.", "The formation energy is relative to bcc Ba, tetragonal In, fcc Ir and O₂ molecules.", "Our list of phases has no other structure of this formula, so none was compared.", "Its gap is called direct or indirect in the zone of the magnetic cell, which is twice as large as the crystal's primitive cell and folds its bands.", "The magnetic orders were compared without spin–orbit coupling, which is strong on Ir, and can change which is lowest.", "r²SCAN can choose the wrong magnetic order, or give one to a crystal that really has none."], "caution": "Some of these results are doubtful; see the notes after them.", "structure": {"cell": {"a": 5.904, "b": 13.144, "c": 5.906}, "sites": [["Ba", "4i", 0, 0.3572, 0], ["Ba", "4j", 0, 0.1421, 0.5], ["In", "2a", 0, 0, 0], ["Ir", "2c", 0.5, 0, 0.5], ["O", "4i", 0, 0.1606, 0], ["O", "4j", 0, 0.3515, 0.5], ["O", "8o", 0.2582, 0, 0.2645]], "relaxed_in": "r²SCAN", "before_relaxation": {"source": "a guess, made by putting other elements into another crystal's structure, and relaxing or resizing it with learned potentials", "space_group": "Cmmm", "cell": {"a": 5.872, "b": 13.17, "c": 5.882}, "sites": [["Ba", "4i", 0, 0.3559, 0], ["Ba", "4j", 0, 0.144, 0.5], ["In", "2a", 0, 0, 0], ["Ir", "2c", 0.5, 0, 0.5], ["O", "4i", 0, 0.1604, 0], ["O", "4j", 0, 0.3484, 0.5], ["O", "8o", 0.261, 0, 0.2644]]}}, "values": {"formation_energy_eV_per_atom": -2.335, "energy_above_hull_meV_per_atom": 0, "cohesive_energy_eV_per_atom": 5.22, "band_gap_eV": 0.34, "gap_is_direct": false, "least_direct_gap_eV": 0.41, "density_g_per_cm3": 7.13, "volume_Å3_per_atom": 16.37, "magnetic_order": "antiferromagnetic", "kind_of_order_is_decided_in_this_method": true, "net_moment_μB_per_formula_unit": 0.0, "formation_energy_with_spin_orbit_eV_per_atom": -2.346, "band_gap_with_spin_orbit_eV": 0.4, "dimensions_of_bonding": 3, "is_polar": false, "nearest_neighbours_Å": {"Ir–O": 1.95, "In–O": 2.11, "Ba–O": 2.58}, "neighbours": {"Ba1 and Ba2": "9 O at 2.58 to 2.96 Å", "In": "6 O (2 at 2.11 and 4 at 2.18 Å) [InO₆ octahedron]", "Ir": "6 O (2 at 1.95 and 4 at 1.99 Å) [IrO₆ octahedron]", "O1": "1 In at 2.11 Å and 5 Ba (1 at 2.58 and 4 at 2.96 Å)", "O2": "1 Ir at 1.95 Å and 5 Ba (1 at 2.75 and 4 at 2.95 Å)", "O3": "1 Ir at 1.99 Å, 1 In at 2.18 Å (Ir–O–In 179°) and 4 Ba (2 at 2.78 and 2 at 2.83 Å)"}, "shortest_distances_of_other_pairs_Å": {"Ba–Ir": 3.49, "Ba–In": 3.49, "Ba–Ba": 3.73}, "lowest_mixture_of_other_formulas": [{"formula": "Ba3In2O6", "space_group": "I4/mmm", "share_of_atoms": 0.349, "formation_energy_eV_per_atom": -2.413, "structure_is_from": "the Materials Project"}, {"formula": "Ba3IrO6", "space_group": "C2/m", "share_of_atoms": 0.318, "formation_energy_eV_per_atom": -2.226, "structure_is_from": "OQMD"}, {"formula": "Ba5Ir2O9", "space_group": "P321", "share_of_atoms": 0.254, "formation_energy_eV_per_atom": -2.23, "structure_is_by_analogy": true}, {"formula": "Ba2InIrO6", "space_group": "Fm-3m", "share_of_atoms": 0.079, "formation_energy_eV_per_atom": -2.063, "structure_is_from": "Alexandria"}], "energy_above_that_mixture_meV_per_atom": -55}, "notes_on_the_results": {"notes": ["The Ba₂InIrO₆ in the mixture lies 20 meV per atom below a measured form, which is in space group P-3m1 (COD 1539358).", "The relaxed crystal is itself among the listed phases, one built by analogy with a form of Ba₄InSbO₈.", "Without a U, the gap in r²SCAN of a compound with moments on an open d shell can be several times too narrow.", "By the formula's charges, its Ir has four 5d electrons, and in an octahedron spin–orbit coupling usually leaves such an ion with no moment (J = 0). So the real crystal may well have no moments on Ir, and no order of them. In our tests K₂OsBr₆ and Ba₂YIrO₆ kept their moments even with the coupling, though both are really non-magnetic (Warzanowski et al., doi:10.1103/PhysRevB.108.125120, 2023; and Hammerath et al., arXiv:1707.06027, 2017)."]}, "run_times": {"relaxation_and_ground_state": ["The learned potential PET-MAD, first guess at the structure, which DFT may not use (14 atoms): 9 s on 4 vCPUs (Intel Xeon).", "Our DFT code, r²SCAN single point, 6 runs (14 atoms): from 9 s (96 k-points, light settings) to 23 s (48 k-points, spin-polarised) on 4 vCPUs (AMD EPYC), summing to 1.7 min.", "Our DFT code, r²SCAN single point, 9 runs (spin-polarised): from 11 s (28 atoms, 48 k-points, light settings) to 23 s (28 atoms, 150 k-points) on 16 vCPUs (AMD EPYC), summing to 2.1 min.", "Our DFT code, r²SCAN relaxation (14 atoms, 200 k-points, spin-polarised, 7 steps): 26 s on 16 vCPUs (AMD EPYC).", "Our DFT code, r²SCAN single point with band energies, 3 runs (28 atoms, spin-polarised): from 19 s (36 k-points, bands at 10 k-points) to 80 s (150 k-points, bands at 107 k-points) on 16 vCPUs (AMD EPYC), summing to 2.4 min.", "Our DFT code, r²SCAN+SOC single point with band energies (28 atoms, 36 k-points, bands at 10 k-points): 3.8 min on 16 vCPUs (AMD EPYC).", "Together these used 2.5 vCPU-hours."]}}